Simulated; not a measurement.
{"material": "amorphous Y₂Zr₂O₇ on Si₃Ge", "family": "amorphous insulators on silicon, germanium and other cubic channels", "design": {"channel": "Si3Ge", "host": "Zr", "guest": "Y", "share": 0.5, "nitrogen": 0}, "what": "one periodic stack of amorphous Y₂Zr₂O₇ and Si₃Ge(001), with two interfaces", "formula": "Y20Zr20Ge24O86Si64", "method": "A stack is periodic, with two abrupt interfaces on Si₃Ge(001), and has no native oxide, interlayer, hydrogen or fixed charge. The insulator has just enough extra anions to take the electrons of the faces' cut bonds. The channel is an unstrained, ordered cell of eight atoms, and not a random alloy. The insulator was melted and quenched between the faces by the learned potential PET-MAD, with every mass set to 25 u, under restraints that keep the channel whole, its back bonds free of anions, the anions apart and the film unpolarised. Then r²SCAN relaxed it for up to about eight steps at one k-point, with the channel's inner planes held, and lined up the two sides by the potentials at their atoms. The insulator's edges are medians over 6 cells of the glass alone, which PET-MAD quenched and r²SCAN relaxed. They are from PBE0 with 1/ε∞ of exact exchange, in one snapshot of PET-MAD's zero-point and 300 K vibrations. The channel's edges are HSE06's at r²SCAN's lattice, with the valence edge raised as spin–orbit coupling raises r²SCAN's. The code is our DFT code, but for the channel's lattice and spin–orbit shift and the glass's ε∞, which are VASP's.", "check_against_measurements": {"summary": "This method failed its check, against internal photoemission from one group on 12 channels and photoemission from seven groups on silicon. Between channels, a change in the insulator's conduction edge over the channel's valence edge was 0.68 eV off (root mean square), where 0.5 was allowed and predicting no change gives 0.70. A change of insulator was 0.69 eV off for electrons, against 0.64, and 0.87 for holes, against 0.92. Without silica, both were about twice as far off as predicting no change. Against internal photoemission, the conduction edges of insulators other than silica lay 0.5 eV too low on silicon, on average, and 0.5 eV too high on germanium. Barriers for holes were 0.7 eV too high on average, and Al₂O₃'s and HfO₂'s on silicon 0.9 to 2.3 eV too high. Nine of the alloy channels weren't compared, SiGe among them. The channel's gap, which the barrier for electrons subtracts, is unchecked, as are the density, the permittivity and the bonds.", "properties": {}}, "caveats": ["The potential feels no long-range field, and it sets where the ions near the interface end up, and so the interface's dipole. Melting eight pairs again in r²SCAN moved their mean barriers by up to 0.7 eV, and the standard errors leave that out.", "A stack has a gap if r²SCAN gives it over 0.3 eV at its one k-point. The others are averaged in, and the mean is unsound if they are the majority.", "By our own rule, a cell is partly crystallised if its cations' strongest Bragg peak is over half a perfect crystal's. Glassy ones have 0.15 to 0.4 of it, and some lie between.", "The hybrid's gaps of these glasses can miss those of real films by about 2 eV either way. Silica's is 9.9 eV against a measured 8.9 (Afanas'ev and Stesmans, 2000)."], "against_photoemission": "This very pair wasn't compared. In the check's Y₂O₃ on Si, the insulator's conduction edge over the channel's valence edge is 0.13 eV below the median of 2 series of measurements (whose values span 0.4 eV), and the barrier for holes is 0.14 eV below the median of 2 series of measurements (whose values span 0.8 eV). In the check's ZrO₂ on Si, the insulator's conduction edge over the channel's valence edge is 0.57 eV below the median of 3 series of measurements (whose values span 1.0 eV), and the barrier for holes is 0.30 eV above the median of 3 series of measurements (whose values span 0.6 eV). This design may miss by another amount.", "this_stack": {"electron_barrier_ev": 1.962, "hole_barrier_ev": 2.85, "r2scan_gap_at_one_k_point_ev": 0.928}, "mean_of_all_stacks": {"electron_barrier_ev": 1.617, "hole_barrier_ev": 3.195, "percent_with_a_gap": 90.0}, "partly_crystallised": false, "strongest_bragg_peak_of_the_cations": 0.343, "mean_atom_of_the_channel_faces": {"bonds_to_insulator_anions": 2.0, "bonds_to_insulator_cations": 0.0, "bonds_along_the_face": 0.0, "share_with_under_four_bonds": 0.0}, "largest_force_left_ev_angstrom": 0.068, "quench_ps": 13.8, "structure_from_learned_potential": {"lattice_angstrom": [[10.99, 0.0, 0.0], [0.0, 10.99, 0.0], [0.0, 0.0, 30.526]], "sites_fractional": [["Si", 0.9756, 0.9839, 0.4567], ["Si", 0.2754, 0.2673, 0.4519], ["Si", 0.0196, 0.5333, 0.4492], ["Si", 0.2265, 0.7304, 0.4469], ["Si", 0.5179, 0.0373, 0.4566], ["Si", 0.7422, 0.2245, 0.453], ["Si", 0.4773, 0.4808, 0.455], ["Si", 0.7789, 0.7691, 0.459], ["Ge", 0.1251, 0.3753, 0.4074], ["Si", 0.3837, 0.1328, 0.406], ["Ge", 0.1164, 0.8784, 0.4075], ["Si", 0.376, 0.6224, 0.4069], ["Ge", 0.628, 0.3746, 0.4111], ["Si", 0.8766, 0.1206, 0.4062], ["Ge", 0.6216, 0.8733, 0.415], ["Si", 0.8777, 0.6391, 0.4062], ["Si", 0.9993, 0.2488, 0.3614], ["Ge", 0.2521, 0.0035, 0.3624], ["Si", 0.0003, 0.7536, 0.3591], ["Ge", 0.2516, 0.5006, 0.3598], ["Si", 0.5049, 0.2548, 0.3605], ["Ge", 0.746, 0.995, 0.3621], ["Si", 0.5014, 0.7514, 0.3634], ["Ge", 0.7518, 0.5036, 0.3629], ["Si", 0.1236, 0.1264, 0.315], ["Si", 0.3764, 0.3736, 0.315], ["Si", 0.1236, 0.6264, 0.315], ["Si", 0.3764, 0.8736, 0.315], ["Si", 0.6236, 0.1264, 0.315], ["Si", 0.8764, 0.3736, 0.315], ["Si", 0.6236, 0.6264, 0.315], ["Si", 0.8764, 0.8736, 0.315], ["Si", 0.9986, 0.0014, 0.271], ["Si", 0.2514, 0.2486, 0.271], ["Si", 0.9986, 0.5014, 0.271], ["Si", 0.2514, 0.7486, 0.271], ["Si", 0.4986, 0.0014, 0.271], ["Si", 0.7514, 0.2486, 0.271], ["Si", 0.4986, 0.5014, 0.271], ["Si", 0.7514, 0.7486, 0.271], ["Ge", 0.1236, 0.3736, 0.226], ["Si", 0.3764, 0.1264, 0.226], ["Ge", 0.1236, 0.8736, 0.226], ["Si", 0.3764, 0.6264, 0.226], ["Ge", 0.6236, 0.3736, 0.226], ["Si", 0.8764, 0.1264, 0.226], ["Ge", 0.6236, 0.8736, 0.226], ["Si", 0.8764, 0.6264, 0.226], ["Si", 0.9986, 0.2486, 0.18], ["Ge", 0.2514, 0.0014, 0.18], ["Si", 0.9986, 0.7486, 0.18], ["Ge", 0.2514, 0.5014, 0.18], ["Si", 0.4986, 0.2486, 0.18], ["Ge", 0.7514, 0.0014, 0.18], ["Si", 0.4986, 0.7486, 0.18], ["Ge", 0.7514, 0.5014, 0.18], ["Si", 0.1236, 0.1264, 0.135], ["Si", 0.3764, 0.3736, 0.135], ["Si", 0.1236, 0.6264, 0.135], ["Si", 0.3764, 0.8736, 0.135], ["Si", 0.6236, 0.1264, 0.135], ["Si", 0.8764, 0.3736, 0.135], ["Si", 0.6236, 0.6264, 0.135], ["Si", 0.8764, 0.8736, 0.135], ["Si", 0.0018, 0.0018, 0.0895], ["Si", 0.2519, 0.2495, 0.0885], ["Si", 0.0048, 0.499, 0.0903], ["Si", 0.248, 0.75, 0.0917], ["Si", 0.499, 0.0076, 0.0906], ["Si", 0.7535, 0.2453, 0.0898], ["Si", 0.5024, 0.5009, 0.0918], ["Si", 0.7513, 0.7474, 0.0912], ["Ge", 0.1312, 0.3793, 0.0413], ["Si", 0.3858, 0.136, 0.0425], ["Ge", 0.1296, 0.8753, 0.0438], ["Si", 0.3806, 0.6322, 0.0501], ["Ge", 0.629, 0.376, 0.0462], ["Si", 0.8822, 0.127, 0.0432], ["Ge", 0.6273, 0.88, 0.0485], ["Si", 0.8834, 0.6273, 0.0473], ["Si", 0.9877, 0.2684, 0.999], ["Ge", 0.2857, 0.98, 0.9988], ["Si", 0.9884, 0.7617, 0.0012], ["Ge", 0.2864, 0.5022, 0.9964], ["Si", 0.4939, 0.2812, 0.9975], ["Ge", 0.7714, 0.9759, 0.9986], ["Si", 0.4947, 0.7627, 0.0065], ["Ge", 0.7719, 0.4901, 0.9991], ["Y", 0.5064, 0.5615, 0.923], ["Y", 0.3719, 0.1248, 0.8445], ["O", 0.2822, 0.9731, 0.5828], ["O", 0.7976, 0.8872, 0.6576], ["O", 0.3773, 0.8982, 0.8288], ["O", 0.5024, 0.5544, 0.5959], ["O", 0.6176, 0.9548, 0.8041], ["O", 0.4987, 0.1557, 0.6083], ["O", 0.2572, 0.0115, 0.9443], ["O", 0.95, 0.3816, 0.6822], ["Zr", 0.6154, 0.3553, 0.819], ["Zr", 0.6353, 0.1304, 0.9064], ["O", 0.1137, 0.0949, 0.6292], ["Zr", 0.0508, 0.943, 0.8487], ["O", 0.9069, 0.9798, 0.5895], ["O", 0.8671, 0.6664, 0.6904], ["Zr", 0.358, 0.8811, 0.9052], ["O", 0.2942, 0.5817, 0.9446], ["O", 0.9503, 0.5971, 0.8805], ["O", 0.0112, 0.2948, 0.8617], ["O", 0.2912, 0.8351, 0.7465], ["Y", 0.3326, 0.4539, 0.8256], ["O", 0.4643, 0.7361, 0.8927], ["O", 0.8481, 0.8542, 0.7519], ["O", 0.8682, 0.5438, 0.5834], ["O", 0.6577, 0.36, 0.5737], ["O", 0.166, 0.0857, 0.8645], ["Zr", 0.4783, 0.0083, 0.5682], ["O", 0.7836, 0.2175, 0.8856], ["O", 0.5672, 0.9196, 0.6265], ["O", 0.1265, 0.63, 0.4685], ["Y", 0.5416, 0.3738, 0.6318], ["O", 0.94, 0.3267, 0.7673], ["O", 0.7169, 0.4468, 0.6632], ["O", 0.6862, 0.7184, 0.5963], ["O", 0.2159, 0.602, 0.8448], ["O", 0.7267, 0.7005, 0.8573], ["Y", 0.4423, 0.9664, 0.7537], ["O", 0.8725, 0.8468, 0.9846], ["O", 0.4784, 0.0164, 0.8958], ["O", 0.5137, 0.5249, 0.5039], ["Zr", 0.533, 0.5649, 0.7419], ["O", 0.746, 0.1402, 0.639], ["O", 0.2985, 0.2999, 0.8734], ["O", 0.9661, 0.4795, 0.4949], ["O", 0.1606, 0.5984, 0.7102], ["Zr", 0.2772, 0.7961, 0.5516], ["O", 0.978, 0.216, 0.5719], ["O", 0.8758, 0.8799, 0.4721], ["Y", 0.766, 0.1968, 0.5681], ["O", 0.057, 0.2055, 0.9587], ["O", 0.7455, 0.5302, 0.9428], ["O", 0.9133, 0.0532, 0.8146], ["Zr", 0.5814, 0.0851, 0.6649], ["O", 0.7148, 0.0014, 0.946], ["O", 0.4234, 0.6448, 0.7906], ["O", 0.6595, 0.6974, 0.7663], ["O", 0.6661, 0.0174, 0.5556], ["Zr", 0.7653, 0.0129, 0.7699], ["Y", 0.1235, 0.3127, 0.619], ["Y", 0.0337, 0.755, 0.7313], ["O", 0.1977, 0.3629, 0.6875], ["O", 0.286, 0.8026, 0.4876], ["Y", 0.3616, 0.2906, 0.7266], ["O", 0.1971, 0.8202, 0.8784], ["O", 0.0247, 0.0504, 0.5016], ["O", 0.5222, 0.4732, 0.8598], ["Y", 0.0509, 0.5773, 0.555], ["O", 0.6298, 0.9609, 0.7181], ["O", 0.4137, 0.3982, 0.9788], ["Zr", 0.2579, 0.5467, 0.6588], ["O", 0.4581, 0.8144, 0.5649], ["O", 0.9376, 0.8833, 0.8892], ["O", 0.5596, 0.2518, 0.6945], ["O", 0.7179, 0.2116, 0.7876], ["O", 0.8165, 0.2561, 0.4975], ["O", 0.8843, 0.3676, 0.9814], ["Zr", 0.883, 0.2366, 0.8199], ["Y", 0.2479, 0.9363, 0.6594], ["O", 0.2139, 0.213, 0.4949], ["Zr", 0.0757, 0.434, 0.738], ["Y", 0.7738, 0.3076, 0.7166], ["Zr", 0.1268, 0.6069, 0.903], ["O", 0.0858, 0.5247, 0.6266], ["O", 0.089, 0.8259, 0.7989], ["Y", 0.5685, 0.7749, 0.8283], ["O", 0.3672, 0.3797, 0.4705], ["O", 0.6865, 0.4642, 0.7615], ["Y", 0.6806, 0.5551, 0.5497], ["O", 0.0707, 0.9038, 0.6862], ["O", 0.0959, 0.8306, 0.5625], ["Zr", 0.2654, 0.7644, 0.8069], ["O", 0.0352, 0.6946, 0.9573], ["O", 0.4512, 0.0217, 0.5035], ["O", 0.3211, 0.7317, 0.6414], ["O", 0.0987, 0.4349, 0.9202], ["Zr", 0.7261, 0.7839, 0.7064], ["O", 0.5749, 0.6767, 0.9759], ["O", 0.4711, 0.3973, 0.776], ["O", 0.4213, 0.4904, 0.6931], ["Zr", 0.0721, 0.0152, 0.5676], ["Y", 0.0267, 0.2815, 0.5074], ["Zr", 0.7414, 0.8903, 0.5951], ["Y", 0.9307, 0.0364, 0.6639], ["Zr", 0.1437, 0.2461, 0.9], ["O", 0.2174, 0.3779, 0.774], ["Y", 0.3443, 0.4536, 0.5473], ["O", 0.7874, 0.4162, 0.8394], ["O", 0.3803, 0.1408, 0.7755], ["O", 0.7443, 0.6968, 0.5024], ["Zr", 0.877, 0.5237, 0.6486], ["O", 0.8409, 0.1146, 0.7212], ["O", 0.9875, 0.5789, 0.7685], ["Y", 0.8356, 0.736, 0.9134], ["O", 0.3974, 0.8543, 0.9798], ["O", 0.545, 0.2187, 0.8552], ["O", 0.5694, 0.6935, 0.6871], ["O", 0.3227, 0.3909, 0.6148], ["Y", 0.8179, 0.5888, 0.8033], ["O", 0.2524, 0.6192, 0.5598], ["O", 0.3949, 0.0439, 0.6884], ["O", 0.6307, 0.1324, 0.4666], ["Y", 0.887, 0.4118, 0.9043], ["O", 0.5691, 0.2256, 0.957], ["O", 0.1428, 0.3985, 0.5511], ["Zr", 0.5062, 0.7203, 0.6223]]}, "structure_after_r2scan": {"lattice_angstrom": [[10.99, 0.0, 0.0], [0.0, 10.99, 0.0], [0.0, 0.0, 30.526]], "sites_fractional": [["Si", 0.9704, 0.9747, 0.4548], ["Si", 0.2671, 0.2648, 0.4475], ["Si", 0.0187, 0.5256, 0.4468], ["Si", 0.2252, 0.7261, 0.4444], ["Si", 0.5128, 0.0328, 0.4545], ["Si", 0.7369, 0.2198, 0.4508], ["Si", 0.4707, 0.4753, 0.4535], ["Si", 0.7741, 0.7579, 0.456], ["Ge", 0.1208, 0.3725, 0.4045], ["Si", 0.3809, 0.1301, 0.4047], ["Ge", 0.1158, 0.8759, 0.4066], ["Si", 0.376, 0.6203, 0.406], ["Ge", 0.6248, 0.3727, 0.4106], ["Si", 0.8747, 0.1169, 0.4057], ["Ge", 0.6171, 0.8681, 0.415], ["Si", 0.8766, 0.6328, 0.4048], ["Si", 0.9958, 0.245, 0.3602], ["Ge", 0.2503, 0.0018, 0.3612], ["Si", 0.9985, 0.7511, 0.3585], ["Ge", 0.2506, 0.4996, 0.3589], ["Si", 0.5032, 0.2526, 0.3599], ["Ge", 0.7431, 0.9917, 0.3619], ["Si", 0.5, 0.7494, 0.3623], ["Ge", 0.7497, 0.5008, 0.3617], ["Si", 0.1236, 0.1264, 0.315], ["Si", 0.3764, 0.3736, 0.315], ["Si", 0.1236, 0.6264, 0.315], ["Si", 0.3764, 0.8736, 0.315], ["Si", 0.6236, 0.1264, 0.315], ["Si", 0.8764, 0.3736, 0.315], ["Si", 0.6236, 0.6264, 0.315], ["Si", 0.8764, 0.8736, 0.315], ["Si", 0.9986, 0.0014, 0.271], ["Si", 0.2514, 0.2486, 0.271], ["Si", 0.9986, 0.5014, 0.271], ["Si", 0.2514, 0.7486, 0.271], ["Si", 0.4986, 0.0014, 0.271], ["Si", 0.7514, 0.2486, 0.271], ["Si", 0.4986, 0.5014, 0.271], ["Si", 0.7514, 0.7486, 0.271], ["Ge", 0.1236, 0.3736, 0.226], ["Si", 0.3764, 0.1264, 0.226], ["Ge", 0.1236, 0.8736, 0.226], ["Si", 0.3764, 0.6264, 0.226], ["Ge", 0.6236, 0.3736, 0.226], ["Si", 0.8764, 0.1264, 0.226], ["Ge", 0.6236, 0.8736, 0.226], ["Si", 0.8764, 0.6264, 0.226], ["Si", 0.9986, 0.2486, 0.18], ["Ge", 0.2514, 0.0014, 0.18], ["Si", 0.9986, 0.7486, 0.18], ["Ge", 0.2514, 0.5014, 0.18], ["Si", 0.4986, 0.2486, 0.18], ["Ge", 0.7514, 0.0014, 0.18], ["Si", 0.4986, 0.7486, 0.18], ["Ge", 0.7514, 0.5014, 0.18], ["Si", 0.1236, 0.1264, 0.135], ["Si", 0.3764, 0.3736, 0.135], ["Si", 0.1236, 0.6264, 0.135], ["Si", 0.3764, 0.8736, 0.135], ["Si", 0.6236, 0.1264, 0.135], ["Si", 0.8764, 0.3736, 0.135], ["Si", 0.6236, 0.6264, 0.135], ["Si", 0.8764, 0.8736, 0.135], ["Si", 0.0021, 0.9997, 0.0895], ["Si", 0.25, 0.2501, 0.0887], ["Si", 0.0034, 0.4998, 0.0903], ["Si", 0.2489, 0.7493, 0.0905], ["Si", 0.498, 0.0076, 0.0905], ["Si", 0.7521, 0.2451, 0.0902], ["Si", 0.5015, 0.5014, 0.0912], ["Si", 0.7491, 0.748, 0.0912], ["Ge", 0.1275, 0.3784, 0.0413], ["Si", 0.3807, 0.1344, 0.0421], ["Ge", 0.1257, 0.872, 0.0423], ["Si", 0.3827, 0.6324, 0.0476], ["Ge", 0.6248, 0.3724, 0.0458], ["Si", 0.8786, 0.1239, 0.0441], ["Ge", 0.6231, 0.8786, 0.0478], ["Si", 0.8786, 0.6256, 0.0471], ["Si", 0.9833, 0.2647, 0.0005], ["Ge", 0.2769, 0.9823, 0.9977], ["Si", 0.9803, 0.7597, 0.0005], ["Ge", 0.2804, 0.5007, 0.9968], ["Si", 0.4865, 0.2797, 0.9972], ["Ge", 0.767, 0.9759, 0.9988], ["Si", 0.493, 0.7668, 0.0025], ["Ge", 0.7695, 0.4834, 0.0], ["Y", 0.4987, 0.5579, 0.9235], ["Y", 0.3565, 0.1099, 0.842], ["O", 0.2675, 0.9565, 0.5804], ["O", 0.7867, 0.8668, 0.6587], ["O", 0.3581, 0.8891, 0.8277], ["O", 0.4935, 0.5413, 0.5951], ["O", 0.5989, 0.9437, 0.8022], ["O", 0.4846, 0.1402, 0.6066], ["O", 0.2457, 0.0124, 0.9426], ["O", 0.9382, 0.3671, 0.6831], ["Zr", 0.6049, 0.3438, 0.8213], ["Zr", 0.6164, 0.1201, 0.9063], ["O", 0.101, 0.0755, 0.6285], ["Zr", 0.0322, 0.9284, 0.8481], ["O", 0.8994, 0.9545, 0.589], ["O", 0.8533, 0.6497, 0.6909], ["Zr", 0.3398, 0.8728, 0.905], ["O", 0.2785, 0.5748, 0.9441], ["O", 0.9328, 0.588, 0.8805], ["O", 0.9943, 0.2708, 0.8649], ["O", 0.2726, 0.8167, 0.7463], ["Y", 0.3201, 0.4423, 0.8278], ["O", 0.4366, 0.7233, 0.8906], ["O", 0.833, 0.8433, 0.7523], ["O", 0.8565, 0.5276, 0.5835], ["O", 0.6444, 0.3458, 0.5728], ["O", 0.1511, 0.0708, 0.8627], ["Zr", 0.4653, 0.9933, 0.5661], ["O", 0.7609, 0.2079, 0.8829], ["O", 0.5491, 0.9047, 0.6256], ["O", 0.1253, 0.6239, 0.4632], ["Y", 0.5305, 0.3608, 0.6315], ["O", 0.9306, 0.307, 0.768], ["O", 0.7068, 0.4291, 0.6626], ["O", 0.6731, 0.7106, 0.5943], ["O", 0.1987, 0.5899, 0.8439], ["O", 0.7031, 0.6874, 0.8611], ["Y", 0.4244, 0.9481, 0.7521], ["O", 0.8667, 0.8471, 0.9832], ["O", 0.4679, 0.0007, 0.8938], ["O", 0.5054, 0.5139, 0.5031], ["Zr", 0.5193, 0.5529, 0.744], ["O", 0.729, 0.0951, 0.6316], ["O", 0.2839, 0.284, 0.872], ["O", 0.9698, 0.4697, 0.4928], ["O", 0.1428, 0.5822, 0.71], ["Zr", 0.2663, 0.7783, 0.5499], ["O", 0.9638, 0.1984, 0.5714], ["O", 0.8701, 0.8703, 0.4684], ["Y", 0.7505, 0.1825, 0.5651], ["O", 0.0485, 0.1982, 0.9599], ["O", 0.7352, 0.5201, 0.9439], ["O", 0.8981, 0.0394, 0.8126], ["Zr", 0.5643, 0.0681, 0.6642], ["O", 0.7048, 0.0009, 0.9468], ["O", 0.4083, 0.6336, 0.7913], ["O", 0.6441, 0.6855, 0.7682], ["O", 0.6515, 0.0009, 0.5524], ["Zr", 0.7467, 0.0033, 0.7686], ["Y", 0.1122, 0.2958, 0.6196], ["Y", 0.0186, 0.7394, 0.7318], ["O", 0.1852, 0.3469, 0.688], ["O", 0.2812, 0.7957, 0.4863], ["Y", 0.3494, 0.2819, 0.728], ["O", 0.1783, 0.8091, 0.8785], ["O", 0.0185, 0.0367, 0.5007], ["O", 0.5121, 0.4635, 0.8615], ["Y", 0.0409, 0.5624, 0.5559], ["O", 0.6137, 0.9447, 0.717], ["O", 0.4067, 0.3973, 0.9781], ["Zr", 0.2454, 0.5291, 0.66], ["O", 0.4457, 0.7993, 0.5634], ["O", 0.9135, 0.8674, 0.8862], ["O", 0.5479, 0.236, 0.6928], ["O", 0.7046, 0.1994, 0.7873], ["O", 0.809, 0.25, 0.496], ["O", 0.8797, 0.3621, 0.9813], ["Zr", 0.869, 0.2211, 0.8213], ["Y", 0.2324, 0.9164, 0.6576], ["O", 0.2029, 0.2081, 0.4896], ["Zr", 0.0617, 0.4195, 0.7393], ["Y", 0.7613, 0.2989, 0.7193], ["Zr", 0.1119, 0.5985, 0.9027], ["O", 0.0747, 0.5081, 0.6263], ["O", 0.0718, 0.8113, 0.7989], ["Y", 0.5513, 0.7658, 0.8295], ["O", 0.3588, 0.3757, 0.467], ["O", 0.6737, 0.453, 0.763], ["Y", 0.6704, 0.5466, 0.5491], ["O", 0.0561, 0.884, 0.685], ["O", 0.0847, 0.8091, 0.5604], ["Zr", 0.2488, 0.7512, 0.8076], ["O", 0.0211, 0.6888, 0.9563], ["O", 0.4436, 0.0162, 0.501], ["O", 0.308, 0.7128, 0.6388], ["O", 0.0869, 0.4246, 0.9172], ["Zr", 0.7131, 0.7685, 0.7075], ["O", 0.5767, 0.6973, 0.9674], ["O", 0.4595, 0.3847, 0.7781], ["O", 0.408, 0.4765, 0.6948], ["Zr", 0.0611, 0.9951, 0.5668], ["Y", 0.0187, 0.2684, 0.5078], ["Zr", 0.7275, 0.8853, 0.5965], ["Y", 0.9176, 0.0172, 0.6633], ["Zr", 0.1338, 0.2269, 0.901], ["O", 0.2072, 0.3694, 0.7745], ["Y", 0.3359, 0.4367, 0.547], ["O", 0.7793, 0.4051, 0.8393], ["O", 0.3625, 0.1243, 0.7727], ["O", 0.7385, 0.6794, 0.4982], ["Zr", 0.8664, 0.5086, 0.649], ["O", 0.8153, 0.103, 0.7173], ["O", 0.9696, 0.5624, 0.7692], ["Y", 0.8154, 0.724, 0.9165], ["O", 0.3875, 0.8546, 0.9781], ["O", 0.5263, 0.2061, 0.8537], ["O", 0.5568, 0.6782, 0.6872], ["O", 0.3121, 0.3803, 0.6154], ["Y", 0.8049, 0.5812, 0.8069], ["O", 0.2416, 0.6005, 0.5546], ["O", 0.3818, 0.0201, 0.686], ["O", 0.6266, 0.1267, 0.4645], ["Y", 0.8779, 0.4016, 0.9046], ["O", 0.554, 0.2236, 0.955], ["O", 0.134, 0.3791, 0.5523], ["Zr", 0.4955, 0.7074, 0.6219]]}, "definitions": "The barrier for holes is the channel's valence edge less the insulator's, and that for electrons is the insulator's conduction edge less the channel's. By our own rule, the glass's valence edge passes over one filled level for every 20 anions, which in oxides usually puts it 0.2 to 0.7 eV under the highest, and with nitrogen can put it further. Its conduction edge passes over up to as many empty levels that are spread over fewer than ten atoms.", "run_times": ["r²SCAN and HSE06 on the channel's crystal in our DFT code (8 atoms): 120 s on 16 vCPUs (Intel Xeon).", "melt, quench and vibrations of the glass with PET-MAD, 6 runs (99 atoms): 1,968 to 2,516 s each on 4 vCPUs (AMD EPYC).", "r²SCAN relaxation of the glass in our DFT code, 6 runs (99 atoms): 97 to 996 s each on 16 vCPUs (AMD EPYC, Intel Xeon).", "levels of the glass in our DFT code, once with HSE06 and twice with dielectric-dependent PBE0, 6 runs (99 atoms): 216 to 471 s each on 16 vCPUs (AMD EPYC, Intel Xeon).", "melt and quench of the insulator on the channel with PET-MAD, 10 runs (214 atoms): 578 to 1,156 s each on 16 vCPUs (AMD EPYC, Intel Xeon).", "r²SCAN relaxation of the stack in our DFT code, 10 runs (214 atoms): 105 to 393 s each on 16 vCPUs (AMD EPYC, Intel Xeon)."]}